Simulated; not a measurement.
{"material": "amorphous Al₆₅Si₂₃La₁₂ oxide", "family": "silicate, aluminate and oxynitride glasses", "design": {"Al": 65, "Mg": 0, "Sr": 0, "La": 12, "Y": 0, "Sc": 0, "Ta": 0, "Ti": 0, "nitrogen": 0}, "nominal_atomic_percent": {"Al": 24.86, "Si": 8.79, "La": 4.59, "O": 61.76}, "method": "A learned potential (a NEP fitted to r²SCAN) cooled 16 melts of about 401 atoms from 3430 K at 7 K/ps in LAMMPS. Anions were kept from pairing in the melts, and any percentage of N in the name is of the anions. The densities and neighbours are the potential's, at 300 K, over the 16 that stayed amorphous. The mean coordination counts the anions around a cation, which lie within 2.4 Å of Al, 3.2 Å of La and 2.1 Å of Si. The neighbours are counted in the same way. The rest are means over small cells, which the potential quenched faster. r²SCAN in the DFT code relaxed the atoms without spin, in a cell whose volume the potential had set, and HSE06 was run on the result. A gap lies between a cell's highest filled and lowest empty levels at Γ, so tail and defect states count. The formation energy is from the elements' crystals and O₂ and N₂ molecules, with no correction. The quench is many orders of magnitude faster than any real melt's, and the glass has no hydrogen or pores, so a deposited film may be denser or lighter. This composition may crystallise or unmix when it is really melted.", "check_against_measurements": {"summary": "This method's density was compared with 56 measurements on bulk silicate, aluminate and oxynitride glasses, of which 23 were new after the potential's last refit. It was 4% low on average and 11% low at worst, in the only glass with Ta, and a change between two glasses was off by 3.7% (root mean square). Only one glass had Ti, and every one with nitrogen also had Mg, Sr, Sc, Y or La. The number density is the same quantity over the known mean mass, so it has the same errors. No deposited film was compared, and nor was any gap, formation energy or coordination number.", "properties": {"density": {"bar": "met", "least_change_taken_as_resolved": "8%"}, "number density": {"bar": "met", "least_change_taken_as_resolved": "8%"}}}, "density_g_per_cm3": {"mean": 3.274, "standard_error": 0.012}, "atoms_per_nm3": {"mean": 77.55, "standard_error": 0.318}, "mean_coordination": {"mean": 4.618, "standard_error": 0.013}, "formation_energy_ev_per_atom": {"mean": -3.163, "standard_error": 0.006}, "r2scan_gap_ev": {"mean": 4.14, "standard_error": 0.118}, "hse06_gap_ev": {"mean": 5.313, "standard_error": 0.072}, "each_glass_density_g_per_cm3": [3.31, 3.285, 3.292, 3.247, 3.257, 3.276, 3.264, 3.232, 3.244, 3.277, 3.159, 3.398, 3.283, 3.316, 3.299, 3.25], "neighbours": {"Al": {"O": {"number": 4.321, "distance_angstrom": 1.809}}, "La": {"O": {"number": 7.408, "distance_angstrom": 2.602}}, "Si": {"O": {"number": 4.004, "distance_angstrom": 1.633}}}, "small_cells": {"asked": 6, "relaxed": 6, "with_hse06": 6, "whose_relaxation_ended_early": 0, "with_crystalline_order": 0}, "run_times": ["a learned potential's quench at 7 K/ps in LAMMPS, 4 melts to a run, 4 runs (400 atoms): 3,576 to 4,185 s each on 4 vCPUs (AMD EPYC).", "a learned potential's quench of 6 small cells in LAMMPS (81 atoms): 307 s on 4 vCPUs (AMD EPYC).", "r²SCAN relaxation, 6 runs (81 atoms): 26 to 65 s each on 16 vCPUs (AMD EPYC, Intel Xeon).", "r²SCAN single point, 6 runs (81 atoms): 6 to 24 s each on 16 vCPUs (AMD EPYC, Intel Xeon).", "HSE06 single point, 6 runs (81 atoms): 13 to 32 s each on 16 vCPUs (AMD EPYC, Intel Xeon)."]}